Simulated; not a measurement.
{"formula": "Cs2LaCuCl6", "space_group": "Fm-3m", "property": "electric field gradients and quadrupole couplings", "method": {"name": "r²SCAN+rVV10", "program": "dft", "known_error": "In our tests on 74 crystals, 83 quadrupole couplings of various elements lay typically 10% from the measured ones, and within 25% four times in five, though small ones can be far off."}, "notes": ["The gradients are for atoms at rest. Vzz is the tensor's principal value of largest size. A coupling is the size of eQVzz/h, for the isotope's tabulated quadrupole moment Q (Stone, IAEA, INDC(NDS)-0833, 2021).", "The remaining notes are on the crystal's structure and ground state.", "r²SCAN binds monovalent Cu in halides too weakly against divalent Cu and the metal, by 0.3 to 0.5 eV for each Cu atom in our tests against measurement. So it makes the real CuCl, CuBr and CuI unstable, and halides with less Cu too stable.", "r²SCAN+rVV10 puts Cu's and Ag's filled d levels too high, so such a compound's gap is typically 1 to 2 eV too narrow, and can close."], "structure": {"cell": {"a": 10.554}, "sites": [["Cs", "8c", 0.25, 0.25, 0.25], ["La", "4a", 0, 0, 0], ["Cu", "4b", 0.5, 0.5, 0.5], ["Cl", "24e", 0.2618, 0, 0]], "relaxed_in": "r²SCAN+rVV10", "starting_structure": "a calculated one from the Alexandria database"}, "values": {"sites": {"Cs": {"Vzz_1e21_V_per_m2": 0.0}, "La": {"Vzz_1e21_V_per_m2": 0.0}, "Cu": {"Vzz_1e21_V_per_m2": 0.0}, "Cl": {"Vzz_1e21_V_per_m2": 4.58, "asymmetry": 0.0, "Vzz_axis": "along ⟨100⟩ (along its bonds to Cu and La)", "isotope": "35Cl", "quadrupole_coupling_size_MHz": 9.06, "highest_NQR_line_MHz": 4.53}}}, "ground_state": {"method": "r²SCAN+rVV10", "program": "dft", "energy_above_hull_meV_per_atom": 52, "magnetic_order": "none"}, "notes_on_the_results": {"notes": ["Among the atoms of Cl, Vzz lies along 3 different directions.", "By Löwdin's projections, Cl's p orbital along the axis of Vzz holds 1.77 electrons, and the two across it 1.85 each on average. These counts move charge from anions to cations, so they compare only between sites with like neighbours, and to about 0.03 electron. In our tests an imbalance of under 0.2 electron followed the gradient poorly."]}, "run_times": {"this_property": ["r²SCAN+rVV10 single point with electric field gradients (10 atoms, 5×5×5 k-mesh): 7 s on 4 vCPUs (AMD EPYC).", "r²SCAN+rVV10 single point (10 atoms, 5×5×5 k-mesh): 8 s on 4 vCPUs (AMD EPYC).", "Together these used 60 vCPU-seconds."]}}